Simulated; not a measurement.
{"formula": "Ni3Cu", "space_group": "P-6m2", "property": "orbital make-up of the electronic states", "method": {"name": "r²SCAN, with Löwdin's projections of the states", "program": "our DFT code", "known_error": "In our tests on 61 crystals, our DFT code and VASP agreed within 0.05 eV on a centre and 1 point on a share nine times in ten, but another choice of orbitals often changes a share by 10 to 60% of itself, and typically moves a centre by 0.1 eV, or by 0.3 for an early metal's d and 0.7 for a metal's p."}, "notes": ["Our DFT code projects the states on free atoms' orbitals, made orthogonal by Löwdin's method, and our own script averages over energy, so counts and shares are approximate.", "A shell's centre is the mean energy of the middle 80% of its filled states, over all its element's atoms, and its marks are the means around their 10% and 90% points. Its count includes its share of the bonds, so a formally empty shell has one too.", "Energies are from the Fermi level, and states are counted down to −12 eV. A shell may have gaps between its marks, so its centre is a mean and needn't be a level. Weight in a distant band can pull a mark far out, and the centre too.", "Densities of states are of both spins, and are converged to about 5%, except beside narrow peaks and in dips. Those at the Fermi level are averaged over about 0.1 eV, so beside a steep edge they take in its tail.", "The rest of the states lies in shells that aren't named, such as most elements' outer s, or in no orbital, as between the atoms. Most metals' empty p shells aren't projected on, so their neighbours' counts and shares take in part of that weight.", "The remaining notes are on the crystal's structure and ground state.", "r²SCAN can give a metal moments that are too large, or that the real one lacks, and can choose the wrong order."], "caution": "The crystal's structure or ground state is in some doubt; see the notes after the results.", "structure": {"cell": {"a": 2.468, "c": 8.165}, "sites": [["Ni", "1a", 0, 0, 0], ["Ni", "2h", "1/3", "2/3", 0.2452], ["Cu", "1b", 0, 0, 0.5]], "relaxed_in": "r²SCAN", "starting_structure": "a calculated one from the Alexandria database"}, "values": {"filled_shells": {"Ni 3d": {"electrons_per_atom": 8.8, "centre_eV": -2.23, "lower_mark_eV": -4.3, "upper_mark_eV": -0.6}, "Cu 3d": {"electrons_per_atom": 9.8, "centre_eV": -2.93, "lower_mark_eV": -4.5, "upper_mark_eV": -1.3}}, "states_at_the_fermi_level_per_eV_per_atom": 0.79, "mean_states_per_eV_per_atom_in_ranges_from_the_fermi_level": {"−1.5 to 0 eV": 1.83, "−0.3 to 0 eV": 1.28, "0 to 0.3 eV": 0.93, "0 to 1.5 eV": 0.57}, "shares_at_the_fermi_level_percent": {"Ni 3d": 84, "Cu 3d": 4, "the rest": 12}, "states_at_the_fermi_level_per_eV_per_atom_of_its_element": {"Ni 3d": 0.89, "Cu 3d": 0.11}}, "ground_state": {"method": "r²SCAN", "program": "our DFT code", "energy_above_hull_meV_per_atom": 48, "magnetic_order": "antiferromagnetic", "kind_of_order_is_decided_in_this_method": false}, "notes_on_the_results": {"notes": ["Within 1.5 eV of the Fermi level the density of states, per eV and atom and averaged over about 0.1 eV, is highest (2.81) at −1.35 eV. Within 1.5 eV of the Fermi level it is lowest (0.29) at the upper end of that range.", "The remaining notes are on the crystal's structure and ground state.", "Another structure of this formula, one from Alexandria in space group R-3m, lies 22 meV per atom below the crystal.", "The magnetic order is undecided, since the lowest states are too close to rank with confidence."]}, "run_times": {"this_property": ["Our DFT code, r²SCAN single point with density of states (8 atoms, 768 k-points, 3,600-point k-mesh for the density of states, spin-polarised): 30 s on 16 vCPUs (AMD EPYC)."]}}